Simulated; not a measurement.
{"title": "Selective deposition: the packing of a layer of SiMe₃(NMe₂) [(dimethylamino)trimethylsilane] on amorphous HfO₂ with 6.7 OH per nm²", "series": [{"series": "Selective deposition: a layer of SiMe₃(NMe₂) [(dimethylamino)trimethylsilane] on each surface", "what_changes": "the surface"}, {"series": "Selective deposition: a layer of each inhibitor on amorphous HfO₂ with 6.7 OH per nm²", "what_changes": "the inhibitor"}], "layer": "a layer of SiC₃H₉ from SiMe₃(NMe₂), held by Si–O bonds, in place of some of the face's H", "equation": "SiMe₃(NMe₂) + H* → SiC₃H₉* + C₂H₇N", "notation": "A star marks what is bound to the surface.", "method": {"slab": "The slab was cut from a glass that the learned potential PET-MAD-S 1.6 quenched from the melt, and that r²SCAN+rVV10 relaxed to zero stress. Its lower part is held, and carries three split water molecules. That potential placed the water, and annealed the slab, and r²SCAN+rVV10 then chose among several forms. For this record DFT relaxed all but the 49 held atoms of the slab's 105 (Hf₂₈H₁₄O₆₃), in a periodic cell of 11.05 by 10.82 Å at 92° (1.19 nm²) that is 30 Å high.", "dft": "Plane-wave PAW DFT, with a cutoff of 540 eV (around which the plane waves fade out), the Γ point alone, Gaussian smearing of 0.01 eV and a dipole correction. Each gas is one molecule in a box, at the same cutoff. Structures were converged on r²SCAN+rVV10's own forces, nearly always to 0.04 eV/Å, and to 0.1 unless a doubt says otherwise, by our optimiser, in which a learned potential only chooses the next point. Each energy is then a single point with a search for lower electronic states, magnetic ones included. The values in HSE06-D3(BJ), optB88-vdW, rev-vdW-DF2 and ωB97M-V are such single points on r²SCAN+rVV10's structures, and not those methods' own minima or saddles.", "form": "Its form is the product of a first reaction on the clean face: exchange of its NMe₂ with the face's O–H. Our rule on r²SCAN+rVV10's rates picked it as the likeliest to last, of the forms that were calculated.", "search": "Molecules were added one at a time, from 333 starts in all, which the potential PET-MAD (PET-MAD-S 1.6, learned from r²SCAN without spin), with D3(BJ) added, relaxed and ranked. In that search each took the lowest site that was left, and the earlier ones kept theirs, though DFT may have preferred other sites at each coverage. The best were also annealed from 450 K with a second learned potential. At each listed coverage DFT took a few steps from the best few of each search, and relaxed the lowest. A lower packing may exist.", "lower_forms": "In r²SCAN+rVV10, a start from the packing of an inhibitor with other tails found the cell with 3 molecules 0.03 eV lower and the cell with 4 molecules 0.25 eV lower. DFT relaxed each such form, in which molecules or protons have moved, and perhaps some of the face's own atoms and bonds. The energies below are the lowest forms', but the structures, their other properties and the run times are the first search's. The energy of taking one molecule from the full layer, or of filling its hole, doesn't use that other inhibitor's packing."}, "known_errors": ["This method's transition states missed our check against measurements: r²SCAN+rVV10 put 18 of 19, mostly of small molecules on silicon and metals, lower against the gas than experiments do, and was off by 0.38 eV on average (76% of their mean size, or 3.7 decades in a rate at 250 °C), and rev-vdW-DF2 by 0.30 eV (59%). A second check judged r²SCAN+rVV10's mean errors by pass marks that we fixed beforehand. Its measurements are mostly of small molecules, and its desorptions mostly of weakly bound ones, near 200 K. The 55 free-energy barriers to desorption from metals were 22% off, mostly too high, which passes, but is no better than guessing one value for all (rev-vdW-DF2 was 30% off, mostly too low, and misses). Without Au and Ag r²SCAN+rVV10's error is 32%, which would miss. The 31 on bare oxides and graphite were 18% off, which passes (rev-vdW-DF2 was 29% off, and misses). The 20 prefactors of desorption were 1.5 decades off, mostly too high, which only just passes, but is no better than guessing one value for all. The 16 free-energy barriers to a first reaction on metals were 26% off, mostly too low, which misses (rev-vdW-DF2 was 26% off, mostly too low, and misses). The 14 free-energy barriers to a layer's decomposition on metals were 51% off, mostly too high, which misses, and is no better than guessing one value for all (rev-vdW-DF2 was 50% off, and misses). The worst was four times too high, in a perfect layer that left its fragments no free site, and 3 more layers gave no value. The 10 chances that a precursor reacts at a collision were 4.2 decades off, too high in 8, which misses, and is no better than guessing one value for all (rev-vdW-DF2 was 4.0 decades off, too high in 8, and misses). About half of those references are our estimates from the dose that saturates a face, whereas the calculation is for its best site. The 12 chances that H₂ or CH₄ reacts at a collision with a metal were 1.6 decades off, too high in 12, which passes (rev-vdW-DF2 was 1.0 decades off, too high in 10, and passes). The 43 full layers' densities were 27% off, which misses. On metals the outcome was right for 42 of 43 molecules that react on heating, and 18 of 27 that leave whole, which misses. Another 5 of its slowest cases hadn't ended. No rate was checked for a precursor of Mo, Ru or Hf, on a native oxide, or for any precursor on a layer.", "Of 30 random early layers that were searched again, twice as hard and from another seed, 28 (nine on conductors) were compared in r²SCAN+rVV10, as the other two had since been given another form. The full layer's count changed in 10 (36%), by one molecule in seven and by two in three, so its density is rough. At the same coverage the mean energy of adding moved by 0.05 eV on average (4% of its mean size), either way. The first molecule's moved by over 0.1 eV in five, and by 0.69 eV (32%) at most.", "This is one patch of 1.2 nm² of one glass, whose sites differ from each other and from other patches'.", "Every molecule takes one form, that of the first on the clean face, and counts only if it lies about as close to the face as that. Later reactions, such as further bonds to the face or cross-links, are left out, as are the barriers to adding each molecule. The cell holds a whole number of molecules, so the density comes in steps of 0.84 per nm². A real layer has disorder and gaps that so small a cell can't show.", "Energies are electronic ones, extrapolated to no smearing, with no zero-point, thermal or entropy terms and no spin–orbit coupling. They hold for this slab and coverage, and the slab's size wasn't varied for this case.", "These are calculated steps on ideal slabs, and no forecast of whether or where a film grows, even where the methods agree. A rule that we built on such steps called 22 of 50 published cases of selective deposition rightly (44%), where always saying “no selectivity” gets 25."], "coverages": {"about": "An energy of adding is the equation's, for each molecule that was added since the row before, and is negative where that is favourable. Heights are those of each molecule's top atom above the clean face's four highest heavy atoms. The hidden share and the widest opening (a circle's diameter) are of the molecules' van der Waals spheres, seen from straight above. The spacing is the mean distance to the nearest molecule's foot. Charges are Bader's, for each molecule's largest fragment. All but the energies are r²SCAN+rVV10's.", "in_order": [{"molecules": 0, "per_nm2": 0.0, "protons_on_the_face": {"O–H": 8}, "dipole_e_Å": 0.45, "levels_from_the_vacuum_eV": {"highest_filled": -5.68, "lowest_empty": -1.4}}, {"molecules": 1, "per_nm2": 0.8, "energy_of_adding_eV": {"r²SCAN+rVV10": -1.02, "rev-vdW-DF2": -0.89, "optB88-vdW": -1.01, "HSE06-D3(BJ)": -1.08, "ωB97M-V": -1.03}, "bonds_to_the_face": {"Si–O": {"for_each_molecule": 1.0, "mean_Å": 1.63}}, "heights_Å": [3.9], "spacing_Å": 10.8, "hidden_share": 0.25, "widest_opening_Å": 9.0, "charge_e": 0.83, "protons_on_the_face": {"O–H": 7}, "dipole_e_Å": 0.44, "levels_from_the_vacuum_eV": {"highest_filled": -5.69, "lowest_empty": -1.41}}, {"molecules": 2, "per_nm2": 1.7, "bonds_to_the_face": {"Si–O": {"for_each_molecule": 1.0, "mean_Å": 1.65}}, "heights_Å": [3.0, 3.9], "spacing_Å": 5.2, "hidden_share": 0.5, "widest_opening_Å": 4.5, "charge_e": 0.84, "protons_on_the_face": {"O–H": 6}, "dipole_e_Å": 0.52, "levels_from_the_vacuum_eV": {"highest_filled": -5.65, "lowest_empty": -1.32}}, {"molecules": 3, "is": "the full layer", "bonds_to_the_face": {"Si–O": {"for_each_molecule": 1.0, "mean_Å": 1.66}}, "heights_Å": [2.7, 3.0, 4.7], "spacing_Å": 4.7, "hidden_share": 0.76, "widest_opening_Å": 3.5, "charge_e": 0.84, "protons_on_the_face": {"O–H": 5}, "dipole_e_Å": 0.61, "levels_from_the_vacuum_eV": {"highest_filled": -5.53, "lowest_empty": -1.16}}, {"molecules": 4, "per_nm2": 3.3, "is": "one more than the full layer", "bonds_to_the_face": {"Si–O": {"for_each_molecule": 1.0, "mean_Å": 1.67}}, "heights_Å": [3.0, 3.3, 3.6, 3.8], "spacing_Å": 4.6, "hidden_share": 0.95, "widest_opening_Å": 1.0, "charge_e": 0.84, "protons_on_the_face": {"O–H": 4}, "dipole_e_Å": 0.53, "levels_from_the_vacuum_eV": {"highest_filled": -5.67, "lowest_empty": -1.27}}]}, "full_layer": {"criterion": "By our own criterion the layer is full once further molecules would each gain over 0.5 eV less than the first, on average. That is the least limit that we use.", "count_by_each_method_among_the_listed_coverages": {"r²SCAN+rVV10": 4, "rev-vdW-DF2": 4, "optB88-vdW": 4, "HSE06-D3(BJ)": 4, "ωB97M-V": 4}}, "values": [{"quantity": "the energy of adding the first molecule", "eV": {"r²SCAN+rVV10": -1.02, "rev-vdW-DF2": -0.89, "optB88-vdW": -1.01, "HSE06-D3(BJ)": -1.08, "ωB97M-V": -1.03}, "agreement": "The slab's 5 methods with dispersion agree on the sign, and span 0.19 eV, or 19% of r²SCAN+rVV10's value."}, {"quantity": "the mean energy of adding a molecule, up to the full layer", "eV": {"r²SCAN+rVV10": -0.94, "rev-vdW-DF2": -0.82, "optB88-vdW": -0.98, "HSE06-D3(BJ)": -1.07, "ωB97M-V": -0.98}, "agreement": "The slab's 5 methods with dispersion agree on the sign, and span 0.25 eV, or 27% of r²SCAN+rVV10's value."}], "structure": {"about": "The full layer as r²SCAN+rVV10 relaxed it, in Å, without the hydrogens on carbon. The vacuum lies along +z.", "cell_in_the_plane": [[11.05, 0.0], [-0.3, 10.82]], "molecules": ["Si 1.52 3.09 18.45; C -0.05 2.30 17.83; C 2.41 1.89 19.58; C 1.13 4.67 19.36", "Si 6.78 10.76 18.43; C 6.94 12.38 19.35; C 5.40 9.77 19.18; C 8.42 9.88 18.49", "Si 5.11 5.86 20.26; C 4.92 4.32 21.30; C 6.85 6.52 20.47; C 3.85 7.10 20.88"], "atoms_of_the_face_that_they_are_bonded_to": "O 6.37 11.08 16.85; O 2.52 3.45 17.16; O 4.86 5.51 18.68"}, "run_times": ["search for a layer's packing with the learned potential PET-MAD and D3(BJ), 5 runs (118 to 170 atoms): 210 to 593 s each on 32 vCPUs (AMD EPYC).", "r²SCAN+rVV10 relaxation, with the learned potential PET-MAD choosing the steps, 3 runs (105 to 129 atoms): 19 to 118 s each on 16 vCPUs (AMD EPYC).", "r²SCAN+rVV10 single point, with a search for lower electronic states, 8 runs (105 to 165 atoms): 115 to 145 s each on 16 vCPUs (AMD EPYC).", "anneals by molecular dynamics, and relaxations with a learned potential, and not DFT, 5 runs (117 to 165 atoms): 126 to 132 s each on one shared H100.", "r²SCAN+rVV10 start of a relaxation, with the learned potential PET-MAD choosing the steps, 25 runs (117 to 165 atoms): 41 to 129 s each on 16 vCPUs (AMD EPYC).", "r²SCAN+rVV10 relaxation of a molecule in the DFT code, with the learned potential PET-MAD choosing the steps, 2 runs (10 to 22 atoms): 31 to 44 s each on 8 vCPUs (AMD EPYC).", "r²SCAN+rVV10 single point of a molecule in the DFT code, with a search for lower electronic states, 2 runs (10 to 22 atoms): 17 to 49 s each on 8 vCPUs (AMD EPYC).", "search for a layer's weakest molecule with the learned potential PET-MAD and D3(BJ) (144 atoms): 52 s on 16 vCPUs (Intel Xeon).", "rev-vdW-DF2 single point, with a search for lower electronic states, 6 runs (105 to 153 atoms): 43 to 98 s each on 16 vCPUs (AMD EPYC).", "optB88-vdW single point, with a search for lower electronic states, 6 runs (105 to 153 atoms): 46 to 86 s each on 16 vCPUs (AMD EPYC, Intel Xeon).", "HSE06-D3(BJ) single point, with a search for lower electronic states, 6 runs (105 to 153 atoms): 18 to 22 s each on one H200.", "ωB97M-V single point, with a search for lower electronic states, 5 runs (105 to 153 atoms): 39 to 45 s each on one H200.", "ωB97M-V single point, with a search for lower electronic states (117 atoms): 44 s on one H100.", "rev-vdW-DF2 single point of a molecule in the DFT code, with a search for lower electronic states, 2 runs (10 to 22 atoms): 24 to 26 s each on 8 vCPUs (AMD EPYC).", "optB88-vdW single point of a molecule in the DFT code, with a search for lower electronic states, 2 runs (10 to 22 atoms): 18 to 25 s each on 8 vCPUs (AMD EPYC).", "HSE06-D3(BJ) single point of a molecule in the DFT code, with a search for lower electronic states (22 atoms): 11 s on one H200.", "ωB97M-V single point of a molecule in the DFT code, with a search for lower electronic states (22 atoms): 22 s on one H200.", "HSE06-D3(BJ) single point of a molecule in the DFT code, with a search for lower electronic states (10 atoms): 28 s on 8 vCPUs (AMD EPYC).", "ωB97M-V single point of a molecule in the DFT code, with a search for lower electronic states (10 atoms): 66 s on 8 vCPUs (AMD EPYC)."]}